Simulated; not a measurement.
{"formula": "Zn2TaN3", "space_group": "Cmc2_1", "property": "point defect", "of": {"defect": "interstitial H"}, "method": {"name": "HSE06 supercell at one k-point, with the atoms held where r²SCAN left them after a search in PBEsol, and corrected for its size", "program": "VASP 6.6.1, with our DFT code for the band gap and the permittivities, and pydefect 0.10.1 for the correction", "known_error": "Hydrogen's levels were 0.09 eV from measured ones on average in eight semiconductors, though in wide gaps it came out deep where a shallow state is also seen."}, "notes": ["Charges from +1 to −1 were calculated, in a supercell of 72 atoms whose images lie 9.8 Å apart. There, at one mean-value k-point, away from Γ, VASP relaxed 13 defect structures with PBEsol, and then, with r²SCAN, the best at each charge that the defect held. A relaxation stops, often at its first step in the second functional, once it is predicted to gain under 4 meV more in the first or 8 meV in the second, and that gain is counted. One that runs out of steps may have up to 50 meV left. The size correction (after Kumagai and Oba) uses a static permittivity of 11.3 to 12.6 by axis.", "Only its likeliest places were calculated, so a lower one may have been missed. Only the nearest neighbours are listed, so longer bonds may be left out.", "The remaining notes are on the crystal's structure and ground state.", "The gap in r²SCAN is typically 20 to 30% too narrow, by our tests."], "caution": "Some of these results are doubtful; see the notes after them.", "structure": {"cell": {"a": 9.798, "b": 5.733, "c": 5.376}, "sites": [["Zn", "8b", 0.1721, 0.1616, 0], ["Ta", "4a", 0, 0.3298, 0.4902], ["N", "4a", 0, 0.3462, 0.8588], ["N", "8b", 0.1596, 0.1699, 0.3776]], "relaxed_in": "r²SCAN", "starting_structure": "a calculated one from the Materials Project"}, "values": {"host_band_gap_eV": 3.5, "stable_charges": [1, -1], "transition_levels": [{"charges": "+1/-1", "above_valence_band_eV": 2.78, "below_conduction_band_eV": 0.72}]}, "ground_state": {"method": "r²SCAN", "program": "our DFT code", "energy_above_hull_meV_per_atom": 0, "magnetic_order": "none"}, "notes_on_the_results": {"notes": ["VASP then ran HSE06 on four of the defect's structures and on the perfect cell, with the atoms held. Those are the states that were stable in r²SCAN or might become so, and the hybrid hasn't tested any other charge. The valence-band top is the perfect cell's highest level, moved by r²SCAN's step from its k-point to the true top, and the gap of 3.5 eV is HSE06's by our DFT code. These values leave out spin–orbit coupling, which narrows the ground state's gap by 0.04 eV.", "As the Fermi level rises through the gap, the defect's charge goes from +1 to −1. (+1/−1) lies 2.78 eV above the valence-band top and 0.72 eV below the conduction-band bottom. It takes more than one electron at once (negative U), and there the charge 0 lies 0.48 eV higher.", "Counting from the valence-band top, the study from r²SCAN's energies, in the same gap, has (+1/−1) at 2.70 eV.", "At a charge of +1, it has 1 N at 1.02 Å, and one Zn atom has moved 0.8 Å away from it. At a charge of −1, it has 2 Ta at 1.86 to 1.91 Å, 1 Zn at 2.01 Å and 3 N at 2.15 to 2.27 Å.", "HSE06 often makes so wide a gap too narrow, by a few tenths of an eV or, in the widest, by over 2 eV, so levels may lie further from one edge or both than is given, and one just inside the true gap may be missed."]}, "run_times": {"this_property": ["Our DFT code, r²SCAN single point (12 atoms, 72 k-points): 10 s on 4 vCPUs (AMD EPYC).", "Our DFT code, HSE06 single point with band energies (12 atoms, 64 k-points, bands at 2 k-points): 38 s on 16 vCPUs (AMD EPYC).", "Our DFT code, r²SCAN single point with band energies (12 atoms, 126 k-points, bands at 4 k-points): 13 s on 4 vCPUs (AMD EPYC).", "Our DFT code, r²SCAN DFPT Γ-point phonons, permittivity and Born charges with their ground state (12 atoms, 90 k-points, further k-points of its own for the field's response): 39 s on 16 vCPUs (Intel Xeon).", "pydefect, finite-size charge corrections, 20 runs: 2 to 3 s each on 4 vCPUs (AMD EPYC), summing to 46 s.", "Its runs, timed or not, include those on the perfect crystal, and the semilocal search for the defect's structures."]}}